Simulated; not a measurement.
{"formula": "Ti4V(PO4)6", "space_group": "R-3", "property": "relaxed structure and formation energy", "method": {"name": "r²SCAN+U (U = 1.4 eV on Ti and 1 eV on V)", "program": "dft", "known_error": "On oxides and halides with a U in our tests, it missed measured formation enthalpies by 0.03 eV per atom and volumes by 1% on average. Its competing phases and elements may have used any of our builds. Put on one zero, their energies agreed within 0.13 meV per atom in nine of ten, but about one magnetic run in fifty ended in another state."}, "notes": ["A learned potential took the relaxation's first steps, and DFT finished it. No distortion of lower symmetry was looked for, except any that an order of spins or orbitals brings, so the crystal may be unstable against one.", "The hull is built from a list of measured and predicted phases of these elements, in the same method. Most of those were relaxed by a learned potential and then loosely by DFT, which in a few left the potential's cell as it was.", "The energies of the metals with a U, and of O₂, F₂ and Cl₂, each have a shift that is fitted to measured formation enthalpies.", "A label such as Ti1 counts that element's sites, in the structure's order.", "The formation energy is relative to Ti's fitted energy, V's fitted energy, black P (measured enthalpies usually start from red P or else from white P, which lies higher) and O₂'s fitted energy.", "Our list of phases has no other structure of this formula, so none was compared.", "In our tests on oxides, the gap in r²SCAN with a U missed measured ones by 0.5 eV on average, and was about as often too wide as too narrow.", "r²SCAN+U can choose the wrong magnetic order, or give one to a crystal that really has none."], "caution": "Some of these results are doubtful; see the notes after them.", "structure": {"cell": {"a": 8.583, "c": 20.738}, "sites": [["Ti", "6c", 0, 0, 0.1458], ["Ti", "6c", 0, 0, 0.3676], ["V", "3a", 0, 0, 0], ["P", "18f", 0.0067, 0.2911, 0.7465], ["O", "18f", 0.0102, 0.1917, 0.8079], ["O", "18f", 0.0123, 0.1922, 0.6871], ["O", "18f", 0.024, 0.197, 0.418], ["O", "18f", 0.0263, 0.8418, 0.9225]], "relaxed_in": "r²SCAN+U (U = 1.4 eV on Ti and 1 eV on V)", "before_relaxation": {"source": "a guess, made by putting other elements into another crystal's structure, and relaxing or resizing it with learned potentials", "space_group": "R-3", "cell": {"a": 8.554, "c": 20.884}, "sites": [["Ti", "6c", 0, 0, 0.1459], ["Ti", "6c", 0, 0, 0.367], ["V", "3a", 0, 0, 0], ["P", "18f", 0.0089, 0.2916, 0.7463], ["O", "18f", 0.0083, 0.1913, 0.8075], ["O", "18f", 0.0198, 0.195, 0.6876], ["O", "18f", 0.0248, 0.1991, 0.4163], ["O", "18f", 0.0283, 0.8438, 0.9219]]}}, "values": {"formation_energy_eV_per_atom": -2.803, "energy_above_hull_meV_per_atom": 0, "band_gap_eV": 1.31, "gap_is_direct": false, "least_direct_gap_eV": 1.33, "density_g_per_cm3": 3.06, "volume_Å3_per_atom": 12.6, "magnetic_order": "ferromagnetic", "kind_of_order_is_decided_in_this_method": false, "net_moment_μB_per_formula_unit": 3.0, "dimensions_of_bonding": 3, "is_polar": false, "nearest_neighbours_Å": {"P–O": 1.51, "Ti–O": 1.87, "V–O": 2.19}, "neighbours": {"Ti1": "6 O (3 at 1.87 and 3 at 2.05 Å) [TiO₆ octahedron, angles 78 to 98°]", "Ti2": "6 O (3 at 1.91 and 3 at 1.96 Å) [TiO₆ octahedron, angles 87 to 93°]", "V": "6 O at 2.19 Å", "P": "4 O at 1.51 to 1.55 Å", "O1, O2 and O3": "1 P at 1.51 to 1.54 Å and 1 Ti at 1.87 to 1.96 Å (P–O–Ti 143 to 160°)", "O4": "1 P at 1.55 Å, 1 Ti at 2.05 Å and 1 V at 2.19 Å"}, "shortest_distances_of_other_pairs_Å": {"Ti–V": 3.02}, "lowest_mixture_of_other_formulas": [{"formula": "Ti2O(PO4)2", "space_group": "C2/m", "share_of_atoms": 0.371, "formation_energy_eV_per_atom": -2.893, "structure_is_by_analogy": true}, {"formula": "TiP2O7", "space_group": "P2_1/c", "share_of_atoms": 0.286, "formation_energy_eV_per_atom": -2.761, "structure_is_by_analogy": true}, {"formula": "TiPO4", "space_group": "Cmcm", "share_of_atoms": 0.171, "formation_energy_eV_per_atom": -2.883, "structure_is_from": "the Materials Project"}, {"formula": "VPO4", "space_group": "Cmcm", "share_of_atoms": 0.171, "formation_energy_eV_per_atom": -2.574, "structure_is_from": "the Materials Project"}], "energy_above_that_mixture_meV_per_atom": -4}, "notes_on_the_results": {"notes": ["Through its 6 O, Ti1 shares a face with 1 V, and corners with 6 P. Through its 6 O, Ti2 shares corners with 6 P. Through its 6 O, V shares faces with 2 Ti, and corners with 6 P. Through its 4 O, P shares corners with 4 Ti and 1 V.", "The relaxed crystal is itself among the listed phases, one built by analogy with a form of MnTi₄P₆O₂₄.", "The magnetic order is undecided, since the lowest states are too close to rank with confidence. The spins lie 8.5 Å or more apart and hardly couple, so they would be paramagnetic at all but the lowest temperatures.", "Occupations of the d shells' natural orbitals, out of 1 for each spin, with U = 1.4 eV on Ti and 1 eV on V: Ti1, majority 0.27 × 2, 0.18 × 2, 0.16 and minority 0.27 × 2, 0.17 × 2, 0.14; Ti2, 0.27 × 2, 0.17 × 2, 0.16 in both spins; V, majority 0.99 × 2, 0.94, 0.12 × 2 and minority 0.10 × 2, 0.03, 0.02 × 2.", "The band gap is indirect, from the zone-boundary point k = (0, 0.5, 1) to Γ. Both edges of the gap belong to the majority spin. The least direct gap within one spin lies at Γ. Here k is in the reciprocal axes of the conventional cell."]}, "run_times": {"relaxation_and_ground_state": ["The learned potential PET-OMat, first guess at the structure, which DFT may not use (35 atoms): 11 s on 4 vCPUs (AMD EPYC).", "r²SCAN+U single point, 9 runs (spin-polarised): from 9 s (35 atoms, 32 k-points, light settings) to 2.2 min (70 atoms, 64 k-points) on 16 vCPUs (AMD EPYC), summing to 5.0 min.", "r²SCAN+U relaxation (35 atoms, 3×3×3 k-mesh, spin-polarised, 7 steps): 20 s on 16 vCPUs (AMD EPYC).", "r²SCAN+U single point (35 atoms, 3×3×3 k-mesh, light settings): 50 s on 4 vCPUs (AMD EPYC).", "r²SCAN+U single point with band energies, 2 runs (35 atoms, 128 k-points, spin-polarised): 38 s (bands at 48 k-points) and 46 s (bands at 44 k-points) on 16 vCPUs (AMD EPYC).", "Together these used 1.9 vCPU-hours."]}}